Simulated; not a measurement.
{"formula": "RbNaCuBr4", "space_group": "P-1", "property": "magnetic ground state among collinear orders", "method": {"name": "r²SCAN+rVV10", "program": "dft", "known_error": "On insulators without a U in our tests, it told rightly whether a magnet has a net moment or is an antiferromagnet in 124 of 135, missed measured ordered moments by 0.4 μB on average, and gave an order to 9 of 22 that really have none. Its competing phases and elements may have used any of our builds. Put on one zero, their energies agreed within 0.13 meV per atom in nine of ten, but about one magnetic run in fifty ended in another state."}, "notes": ["The moments are spins alone, and a site's is that within a sphere whose radius is about 0.4 of its atom's shortest bond.", "A label such as Br2 counts that element's sites, in the structure's order.", "Without a U, the gap in r²SCAN+rVV10 of a compound with moments on an open d shell can be several times too narrow."], "caution": "Some of these results are doubtful; see the notes after them.", "structure": {"cell": {"a": 6.841, "b": 7.015, "c": 9.117, "alpha": 72.18, "beta": 89.96, "gamma": 88.64}, "sites": [["Rb", "2i", 0.2488, 0.2529, 0.4397], ["Na", "2i", 0.2323, 0.254, 0.9347], ["Cu", "2i", 0.2562, 0.7842, 0.8259], ["Br", "2i", 0.0059, 0.9816, 0.2233], ["Br", "2i", 0.2447, 0.5618, 0.0825], ["Br", "2i", 0.2541, 0.5985, 0.639], ["Br", "2i", 0.4955, 0.9799, 0.2207]], "relaxed_in": "r²SCAN+rVV10", "starting_structure": "a calculated one from the Alexandria database"}, "values": {"magnetic_order": "antiferromagnetic", "kind_of_order_is_decided_in_this_method": true, "net_moment_μB_per_formula_unit": 0.0, "site_moments_μB": {"Cu": [0.46, -0.46], "Br2": [0.03, -0.03], "Br1": [0.1, -0.1], "Br4": [0.09, -0.09]}, "list_of_orders": [{"order": "the ground state's order (spins opposed in half of the Cu–Cu pairs at 5.48 Å, half at 6.09 Å, half at 6.74 Å and all at 6.93 Å)", "energy_meV_per_magnetic_atom": -24}, {"order": "spins opposed in half of the Cu–Cu pairs at 5.48 Å, half at 6.09 Å, half at 6.74 Å and none at 6.93 Å", "energy_meV_per_magnetic_atom": -24}, {"order": "parallel spins", "energy_meV_per_magnetic_atom": 0}, {"order": "spins opposed in none of the Cu–Cu pairs at 5.48 Å, none at 6.09 Å, all at 6.74 Å and none at 6.93 Å", "energy_meV_per_magnetic_atom": 0.8}, {"order": "spins opposed in all of the Cu–Cu pairs at 5.48 Å, none at 6.09 Å, none at 6.74 Å and all at 6.93 Å", "energy_meV_per_magnetic_atom": 1.7}]}, "ground_state": {"method": "r²SCAN+rVV10", "program": "dft", "energy_above_hull_meV_per_atom": 61}, "notes_on_the_results": {"notes": ["By their coarse meshes of k-points, the list's energies can be several meV off.", "The crystal's relaxation began in space group P2_1/m with 14 atoms in the primitive cell, and didn't keep that symmetry.", "Spins are parallel out to 5.36 Å, and opposed in all of the Cu–Cu pairs at 5.58 Å and in half at 6.07 Å. The spins form alternating (110) layers, 4.8 Å apart.", "This is the lowest state found from 11 collinear starts. The list's distances and energies, per Cu, are from rougher runs with fewer k-points, on the structure relaxed from parallel spins. With the two compared states relaxed and with the full k-points, this state lies 31 meV per Cu below parallel spins. The list leaves out further states, from +2.3 up. In the list, the state at 0 is a metal."]}}